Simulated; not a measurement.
{"formula": "Cr2N", "space_group": "P2_1/c", "property": "plasma frequency and Fermi velocity", "method": {"name": "r²SCAN", "program": "The DFT code and BoltzTraP2 26.3.1", "known_error": "In our tests on 28 metals, its plasma frequencies missed the measured ones by 13% in the median and were mostly too high, most of all in the magnets Fe and FeSn, at 1.7 and 2.6 times the measured."}, "notes": ["BoltzTraP2 interpolated the bands from 3311 irreducible k-points. The sums over the Fermi surface are at 300 K, without spin–orbit coupling. The plasma frequency is Drude's, unscreened. All electrons are taken to have one mean free path λ, which isn't calculated. Correlations that make electrons heavier are left out.", "These are the figures of the magnetic order that is given, and can change much with that order.", "The remaining notes are on the crystal's structure and ground state.", "r²SCAN can give a metal moments that are too large, or that the real one lacks, and can choose the wrong order.", "r²SCAN puts the magnetic metals Cr, Fe and Co too low in energy beside many of their compounds, so this crystal's energy above the hull may be too high."], "caution": "Some of these results are doubtful; see the notes after them.", "structure": {"cell": {"a": 2.827, "b": 4.533, "c": 5.602, "beta": 118.8}, "sites": [["Cr", "4e", 0.3434, 0.2419, 0.3324], ["N", "2a", 0, 0, 0]], "relaxed_in": "r²SCAN", "starting_structure": "a calculated one from the Alexandria database"}, "values": {"plasma_frequency_eV": 0.91, "rms_fermi_velocity_1e5_m_per_s": 1.63, "resistivity_times_mean_free_path_1e-16_ohm_m2": 108, "lowest_plasma_frequency_eV": 0.69, "highest_plasma_frequency_eV": 1.14, "resistivity_times_mean_free_path_along_best_axis_1e-16_ohm_m2": 71.4, "resistivity_times_mean_free_path_along_worst_axis_1e-16_ohm_m2": 172}, "ground_state": {"method": "r²SCAN", "program": "dft", "energy_above_hull_meV_per_atom": 144, "magnetic_order": "antiferromagnetic"}, "notes_on_the_results": {"notes": ["The plasma frequency is 1.14 eV at 11° from a, 0.84 along b and 0.69 at 11° from the normal to the ab plane, with a root mean square of 0.91. On their own k-mesh, these sums have 0.12 states per eV and atom at the Fermi level.", "The resistivity times λ is 71.4 × 10⁻¹⁶ Ω m² at 10° from a, 125 along b and 172 at 10° from the normal to the ab plane, with a harmonic mean of 108.", "In this method it has few carriers, whose number rests on a slight overlap of the bands, so these figures are only rough.", "The remaining notes are on the crystal's structure and ground state.", "The crystal's relaxation began in space group P4_2/mnm with 6 atoms in the primitive cell, and didn't keep that symmetry.", "Another structure of this formula, one built by analogy with a form of Mn₂N, in space group Pbcn, lies 17 meV per atom below the crystal.", "Another structure of this formula, a measured one (COD 4311894) in space group P-31m, lies 6 meV per atom below the crystal.", "The ground state's bands, in r²SCAN, touch or overlap only slightly, and that functional can close a real gap."]}, "run_times": {"this_property": ["r²SCAN single point with band energies, 11 runs (12 atoms, 756 k-points, spin-polarised): from 21 s (bands at 174 k-points) to 47 s (bands at 828 k-points) on 16 vCPUs (AMD EPYC), summing to 5.9 min.", "BoltzTraP2, band interpolation and Boltzmann transport, 3 runs (12 atoms, 12 bands): from 5 s (174 irreducible k-points) to 9 s (1,244 irreducible k-points) on 4 vCPUs (AMD EPYC), summing to 20 s.", "BoltzTraP2, band interpolation and Boltzmann transport (12 atoms, 12 bands, 3,311 irreducible k-points): 38 s on 32 vCPUs (AMD EPYC).", "Together these used 1.9 vCPU-hours."]}}